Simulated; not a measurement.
{"formula": "Rb3NaTi2Cl9", "space_group": "Cm", "property": "effective masses", "method": {"name": "r²SCAN+U+rVV10 without spin–orbit coupling or phonons, as the bare bands' conductivity masses, averaged over each edge's carriers at 300 K", "program": "The DFT code and BoltzTraP2 26.3.1"}, "notes": ["A carrier's mass is the harmonic mean over directions.", "The distance to the next band is the least at one k-point, among the states within 0.1 eV of the edge.", "A density-of-states mass is that of one band with both spins which would hold as many carriers.", "The moments are held in their order, which a real crystal may have lost at 300 K. Another order, even of nearly the same energy, can halve or double a heavy mass.", "Values are capped at 50 mₑ. A heavier mass is only rough, and the interpolation's noise can make it far too light.", "These masses can depend strongly on the U, and with the same U two codes differed by a quarter in one of our tests. Real carriers in such a crystal may hop as small polarons, which are left out.", "Coordinates of k are in the reciprocal axes of the conventional cell.", "The remaining notes are on the crystal's structure and ground state.", "In our tests on five chlorides and bromides, the gap in r²SCAN with a U was up to 1.5 eV too narrow.", "r²SCAN+U+rVV10 can choose the wrong magnetic order, or give one to a crystal that really has none.", "With a U, an order of the d orbitals can distort a crystal far more than it really does."], "caution": "Some of these results are doubtful; see the notes after them.", "values": {"electron_mass_mₑ": "over 50", "electron_masses_by_direction_mₑ": {"at 9° from [101]": 36, "along b": "over 50", "at 10° from [10−1]": "over 50"}, "electron_density_of_states_mass_mₑ": 11, "effective_density_of_conduction_states_at_300_K_per_cm3": 9.3e+20, "conduction_bottom_at": "zone-boundary point k = (0, 0, 0.5)", "distance_to_the_next_conduction_band_of_its_spin_eV": 0.12, "distance_to_the_conduction_bottom_of_the_other_spin_eV": 0.88, "hole_mass_mₑ": 3.8, "hole_masses_by_direction_mₑ": {"along b": 1.3, "at 2° from [101]": 28, "at 21° from [10−1]": "over 50"}, "hole_density_of_states_mass_mₑ": 6.0, "effective_density_of_valence_states_at_300_K_per_cm3": 3.7e+20, "valence_top_at": "zone-boundary point k = (0.5, 0.5, 0)", "distance_to_the_next_valence_band_of_its_spin_eV": 0.04, "distance_to_the_valence_top_of_the_other_spin_eV": 2.73}, "structure": {"cell": {"a": 12.385, "b": 7.184, "c": 8.831, "beta": 90.21}, "sites": [["Rb", "2a", 0, 0, 0], ["Rb", "2a", 0.3278, 0, 0.6718], ["Rb", "2a", 0.66, 0, 0.3698], ["Na", "2a", 0.9979, 0, 0.513], ["Ti", "2a", 0.3311, 0, 0.1777], ["Ti", "2a", 0.665, 0, 0.8497], ["Cl", "2a", 0.1635, 0, 0.3189], ["Cl", "2a", 0.5059, 0, 0.0354], ["Cl", "2a", 0.8245, 0, 0.6857], ["Cl", "4b", 0.0787, 0.2569, 0.6934], ["Cl", "4b", 0.2581, 0.2412, 0.0075], ["Cl", "4b", 0.4024, 0.2406, 0.3368]], "relaxed_in": "r²SCAN+U+rVV10 (U = 1.4 eV on Ti)", "starting_structure": "a calculated one from the Alexandria database"}, "ground_state": {"method": "r²SCAN+U+rVV10", "program": "dft", "energy_above_hull_meV_per_atom": 10, "magnetic_order": "ferromagnetic", "kind_of_order_is_decided_in_this_method": false}, "notes_on_the_results": {"notes": ["Electrons, whose edge lies at the zone-boundary point k = (0, 0, 0.5): 36.1 mₑ at 9° from [101], 80 along b and 150 at 10° from [10−1], with a harmonic mean of 64. Their density-of-states mass, that of one band with both spins which would hold as many carriers as all their valleys do, is 11.1 mₑ. At the edge's own wavevector, the next band of its spin lies 0.18 eV higher. Among the states within 0.1 eV of the edge, that vertical distance falls to about 0.12 eV. The other spin's edge lies about 0.88 eV higher.", "Holes, whose edge lies at the zone-boundary point k = (0.5, 0.5, 0): 1.33 mₑ along b, 28.3 at 2° from [101] and 100 at 21° from [10−1], with a harmonic mean of 3.76. Their density-of-states mass, that of one band with both spins which would hold as many carriers as all their valleys do, is 6.01 mₑ. At the edge's own wavevector, the next band of its spin lies 0.23 eV lower. Among the states within 0.1 eV of the edge, that vertical distance falls to about 0.04 eV. The other spin's edge lies about 2.73 eV lower.", "HSE06 puts the valence top at zone-boundary point k = (0.5, 0.5, −0.5), so the holes' masses may differ from these.", "The gap of these bands, 0.34 eV, is well under HSE06's, 0.88, but HSE06 can overstate the gaps of such compounds, so either may be the nearer.", "The real crystal may be a metal, without these band edges.", "The remaining notes are on the crystal's structure and ground state.", "The crystal's relaxation began in space group P-3m1 with 15 atoms in the primitive cell, and didn't keep that symmetry.", "The magnetic order is undecided, since the lowest states are too close to rank with confidence."], "on_the_method": {"known_error": "We have no test on magnets or on bands as narrow as its electrons' and holes', whose masses depend strongly on the functional and the U, and whose real carriers often hop as small polarons."}}, "run_times": {"this_property": ["r²SCAN+U+rVV10 single point with band energies, 6 runs (15 atoms, 108 k-points, spin-polarised): from 14 s (bands at 1 k-point) to 4.9 min (bands at 320 k-points) on 16 vCPUs, summing to 12 min.", "BoltzTraP2, band interpolation and Boltzmann transport (15 atoms, 4 bands, 516 irreducible k-points): 7 s on 4 vCPUs (Intel Xeon).", "Together these used 3.1 vCPU-hours."]}}